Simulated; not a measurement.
{"formula": "CrI2F2", "space_group": "Cmmm", "property": "plasma frequency and Fermi velocity", "method": {"name": "r²SCAN+U+rVV10 (U = 1 eV on Cr)", "program": "The DFT code and BoltzTraP2 26.3.1", "known_error": "In our tests on 28 metals, its plasma frequencies missed the measured ones by 13% in the median and were mostly too high, most of all in the magnets Fe and FeSn, at 1.7 and 2.6 times the measured."}, "notes": ["BoltzTraP2 interpolated the bands from 396 irreducible k-points. The sums over the Fermi surface are at 300 K, without spin–orbit coupling. The plasma frequency is Drude's, unscreened. All electrons are taken to have one mean free path λ, which isn't calculated. Correlations that make electrons heavier are left out.", "These figures depend on the U, and this method can leave a real Mott insulator metallic.", "These are the figures of the magnetic order that is given, and can change much with that order.", "The remaining notes are on the crystal's structure and ground state.", "r²SCAN+U+rVV10 can choose the wrong magnetic order, or give one to a crystal that really has none."], "caution": "Some of these results are doubtful; see the notes after them.", "structure": {"cell": {"a": 8.18, "b": 9.373, "c": 3.071}, "sites": [["Cr", "2a", 0, 0, 0], ["I", "4i", 0, 0.2944, 0], ["F", "4h", 0.1481, 0, 0.5]], "relaxed_in": "r²SCAN+U+rVV10 (U = 1 eV on Cr)", "starting_structure": "a calculated one, made by putting other elements into a structure from the Materials Project or the Crystallography Open Database and relaxing it with the learned potential PET-OMat"}, "values": {"plasma_frequency_eV": 4.24, "rms_fermi_velocity_1e5_m_per_s": 8.9, "resistivity_times_mean_free_path_1e-16_ohm_m2": 30.8, "lowest_plasma_frequency_eV": 0.12, "highest_plasma_frequency_eV": 7.08, "resistivity_times_mean_free_path_along_best_axis_1e-16_ohm_m2": 13.1, "resistivity_times_mean_free_path_along_worst_axis_1e-16_ohm_m2": null}, "ground_state": {"method": "r²SCAN+U+rVV10", "program": "dft", "energy_above_hull_meV_per_atom": 124, "magnetic_order": "antiferromagnetic"}, "notes_on_the_results": {"notes": ["The plasma frequency is 7.08 eV along c, 1.92 along b and 0.12 along a, with a root mean square of 4.24. On their own k-mesh, these sums have 0.20 states per eV and atom at the Fermi level.", "The resistivity times λ is 13.1 × 10⁻¹⁶ Ω m² along c, 47.7 along b and 20000 along a, with a harmonic mean of 30.8. A product of over 999 isn't given as a value, since it is only rough, and the k-mesh's noise can make it far too low.", "A plasma frequency under 0.2 eV may be mostly the k-mesh's noise.", "Its free electrons move almost only along one direction. Such a metal often opens a gap by a Peierls distortion, which needs a larger cell or less symmetry than the relaxation allows.", "The remaining notes are on the crystal's structure and ground state.", "The crystal comes out as a metal with its U, which suits insulators: a U favours moments, and an order of charges or orbitals that would open a gap can be missed."]}, "run_times": {"this_property": ["r²SCAN+U+rVV10 single point with band energies, 5 runs (10 atoms, 390 k-points, spin-polarised): from 17 s to 67 s (both of those: bands at 320 k-points) on 16 vCPUs, summing to 2.9 min.", "BoltzTraP2, band interpolation and Boltzmann transport, 3 runs (10 atoms, 10 bands): from 4 s (75 irreducible k-points) to 7 s (396 irreducible k-points) on 4 vCPUs, summing to 15 s.", "Together these used 47 vCPU-minutes."]}}